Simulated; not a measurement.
{"step": "Ru(acac)2(CO)2* + H* → Ru(acac)(CO)2* + Hacac*", "abbreviations": {"Hacac": "acetylacetone (enol), C5H8O2", "acac": "acetylacetonate, C5H7O2"}, "face": "Ru(10-15)", "about": "Part of a network of reactions for the thermal atomic layer deposition of Ru on itself. The slab was cut from the crystal at rev-vdW-DF2's lattice (a = 2.711, c = 4.276 Å), and is 7.2 Å thick, with its lowest 50% of atoms held. It has narrow (0001) terraces, between steps of both close-packed sorts. In rev-vdW-DF2's tests of this slab with Cl, CO and an adatom, a finer k-mesh than the energies' moved an energy of adsorption by up to 0.01 eV (0.6%), a wider cell (where the site was the same) by 0.01 eV (0.6%), and more held layers by 0.13 eV (7.0%), where the percentages are of those energies' mean size.", "method": "Plane-wave PAW DFT in our DFT code. rev-vdW-DF2 made the structures and vibrations, from starts that learned potentials proposed, and r²SCAN+rVV10, optB88-vdW and RPBE are single points on those structures. optB88-vdW is close kin to rev-vdW-DF2, so their agreement shows little, and RPBE has no dispersion, so it binds large fragments too weakly. A star marks what is adsorbed. Each fragment is alone in its cell on a clean face, where a film that grows is crowded and rough. Energies are electronic, with no zero-point energy unless they say so. The slab is Ru100, with its lowest 50 atoms held, in a cell of 1.69 nm² by 25 Å, with a dipole correction. Its k-mesh is 2×2 shifted for structures and 2×2 shifted for energies, which are extrapolated from a Gaussian smearing of 0.2 eV. Each energy had a search for lower electronic states. rev-vdW-DF2's also tested for a magnet, and the other methods have spin only where it found one. Wavenumbers are with the slab held still, so by the reduced mass the stretch of a bond to one of its atoms is too low, by up to about half where that atom is much the lighter. Reactants and products are each at their lowest found, and apart, from runs that aren't among those timed here. For a metal complex that any cycle doses, a whole silane, H2, O2, O3 and N2O, that is only among the forms in which it lands from the gas. Atoms count as bonded within 1.22 times the sum of their covalent radii plus 0.1 Å, and hollows of different stacking aren't told apart.", "search": "The learned potential PET-MAD began 64 scans, and refined the lowest. Another learned potential climbed from 32 copies of the lowest tops. A second search began from a low pose of Ru(acac)2(CO)2* that DFT had relaxed. DFT tried 2 of the lowest paths, and a lower one may exist. Moves between sites and conformers are taken to be faster than the step. One calculator jumped between all these structures, which is the likely cause of any warning on its trajectory's energy.", "known_errors": ["Against 15 barriers of small molecules on Ru, Rh, Ir and NiAl, derived from measurements (three are those of functionals that match molecular beams, one of them RPBE), the mean absolute error was 0.41 eV (46% of the mean size) in rev-vdW-DF2, 0.50 (55%) in r²SCAN+rVV10, 0.35 (39%) in optB88-vdW and 0.16 (18%) in RPBE. On average rev-vdW-DF2 put the 7 from the gas 0.56 eV (77%) too low, the 5 splittings on the surface 0.29 eV (31%) too low and the 3 recombinations 0.28 eV (22%) too high. In rev-vdW-DF2, 29 differences between them of over 0.2 eV (0.87 on average) were 58% off, and 86% had the right sign. So rev-vdW-DF2 missed our pass mark (0.2 eV and 25%, with differences under 50% off and 85% right in sign). RPBE met it. Trends between faces are barely tested. No measured case had a halogen, a precursor or a large ligand, or was on Mo or a silicide.", "In all 26 whole reactions that were checked against tabulated enthalpies (of metal halides, carbonyls and RuO₄), all four methods put the way from the gaseous precursor to the film too far uphill, by a mean 1.6 to 1.9 eV a molecule (47% to 57% of the mean size). Their spread doesn't show this error, and how it's shared among the steps is unknown.", "A random 162 steps were searched again on PET-MAD alone, about three times as hard and from another seed. In rev-vdW-DF2 its top was over 0.1 eV lower (about 14% of a typical barrier) in 24, and that much higher in 11. Only 10 of the lower ones were converged saddles that lead to the products, and those were at most 0.5 eV lower.", "As a test of the program alone, VASP made r²SCAN+rVV10 single points on the same structures for 1099 steps of smaller fragments without spin. Its barriers differed from our DFT code's by a mean 0.004 eV (0.6% of their mean size), and by at most 0.03."], "outcome": "On the lowest proposed path DFT couldn't converge this step's saddle, so the barrier is only an estimate, which may be too high or too low. The top is no stationary point: DFT relaxed it with its reacting coordinates held where PET-MAD's path was highest, and with springs on any other bond within the adsorbate that was about to part. Its distances from the slab were held too, as a first relaxation slid away from that point or was otherwise unsound. ", "reaction_energy_eV": {"rev-vdW-DF2": -1.97, "r²SCAN+rVV10": -2.1, "optB88-vdW": -1.89, "RPBE": -1.82, "range": "0.28 eV, 14% of their mean size (0.21 eV without RPBE)", "signs": "agree"}, "in_rev-vdW-DF2": {"apart": {"Ru(acac)2(CO)2*": "Ru to 2 Ru; C to 1 Ru (×3); O to 1 Ru (×3); C to 3 Ru", "H*": "H to 2 Ru", "Ru(acac)(CO)2*": "Ru to 5 Ru; C to 1 Ru (×3); O to 1 Ru (×2)", "Hacac*": "O to 1 Ru (×2); C to 1 Ru (×2)"}, "at_the_top": {"bonds_to_the_slab_Å": {"Ru1–Ru(s)": [2.67, 2.72, 3.09], "C6–Ru(s)": [2.08], "O7–Ru(s)": [2.04], "C8–Ru(s)": [2.12], "O15–Ru(s)": [2.28], "C20–Ru(s)": [2.16], "O21–Ru(s)": [2.15], "C22–Ru(s)": [2.39], "C24–Ru(s)": [2.12], "O29–Ru(s)": [2.12], "C30–Ru(s)": [2.04, 2.46], "O31–Ru(s)": [2.19], "H34–Ru(s)": [1.77, 1.92]}, "own_bonds_Å": {"C2–C6": 1.51, "C6–O7": 1.34, "C6–C8": 1.52, "C8–C10": 1.48, "C10–C11": 1.49, "C10–O15": 1.26, "C16–C20": 1.5, "Ru1–O21": 2.15, "C20–O21": 1.35, "C20–C22": 1.42, "C22–C24": 1.46, "C24–C25": 1.51, "Ru1–O29": 2.17, "C24–O29": 1.36, "Ru1–C30": 1.97, "C30–O31": 1.24, "Ru1–C32": 1.86, "C32–O33": 1.16}, "bader_charge_e": -1.57, "bader_charges_e": {"Ru1": 0.8, "C2": 0.03, "C6": 0.54, "O7": -1.01, "C8": -0.24, "C10": 0.85, "C11": 0.01, "O15": -1.07, "C16": 0.03, "C20": 0.51, "O21": -1.04, "C22": -0.1, "C24": 0.47, "C25": 0.04, "O29": -1.01, "C30": 0.51, "O31": -1.1, "C32": 0.94, "O33": -1.11}, "work_function_eV": {"clean": 4.87, "with_it": 4.19}, "d_band_centre_of_the_bonded_atoms_when_clean_eV": -1.44, "largest_move_of_a_slab_atom_Å": 0.27, "wavenumbers_cm-1": "369i 67i 31i 54 59 63 77 80 93 97 105 115 124 140 142 158 176 182 193 212 221 233 234 236 255 267 291 293 316 332 354 360 377 390 403 405 433 452 467 476 487 499 524 546 548 565 579 635 686 701 771 823 854 869 894 950 963 979 984 987 997 998 1001 1047 1120 1121 1147 1201 1212 1251 1287 1297 1338 1339 1347 1350 1396 1402 1403 1407 1413 1418 1419 1423 1456 1461 1533 1946 2876 2886 2901 2910 2939 2941 2972 2977 2990 3012 3014 3029 3056 3059", "structure_Å": "Ru1 0.00 0.00 1.23; C2 -3.34 -4.75 2.23; H3 -3.44 -4.64 3.32; H4 -4.28 -4.42 1.76; H5 -3.18 -5.81 1.98; C6 -2.20 -3.89 1.74; O7 -2.44 -2.57 1.85; C8 -0.83 -4.53 1.77; H9 -0.95 -5.54 2.20; C10 0.50 -4.01 2.16; C11 0.92 -4.13 3.58; H12 0.20 -3.60 4.23; H13 1.93 -3.74 3.73; H14 0.88 -5.19 3.88; O15 1.35 -3.54 1.36; C16 3.89 -1.16 3.05; H17 4.91 -0.75 3.16; H18 3.95 -2.15 2.57; H19 3.46 -1.30 4.06; C20 3.02 -0.24 2.26; O21 1.95 -0.79 1.65; C22 3.19 1.17 2.23; H23 4.16 1.52 2.60; C24 2.17 2.20 2.14; C25 2.35 3.44 2.98; H26 2.18 3.21 4.05; H27 3.37 3.84 2.87; H28 1.64 4.22 2.67; O29 0.88 1.89 1.86; C30 -1.84 0.69 1.10; O31 -2.83 1.03 1.76; C32 -0.62 -0.70 2.84; O33 -0.99 -1.09 3.87; H34 0.78 -2.63 0.31; Ru(s) 1.14 0.53 -1.59; Ru(s) -1.45 0.70 -0.90; Ru(s) -0.12 -1.70 -0.89; Ru(s) -1.43 -4.00 -0.19; Ru(s) -2.49 -1.63 0.05; Ru(s) 1.16 -4.11 -0.84; Ru(s) 3.19 0.05 0.12; Ru(s) 1.83 2.49 0.07; Ru(s) -3.98 0.87 -0.10"}}, "notes": ["Whatever has over nine atoms other than H is in a wider cell than the rest. Each energy is taken against its own cell's clean slab."], "run_times": ["a search for a fragment's poses with the learned potential PET-MAD (133 atoms): 3,093 s on 16 vCPUs (AMD EPYC).", "a search for a step's saddles with the learned potential PET-MAD, 2 runs (134 atoms): 6,453 to 7,110 s each on 16 vCPUs (Intel Xeon).", "rev-vdW-DF2 search for a saddle and its ends in our DFT code, with the learned potential PET-MAD choosing the steps, 2 runs (134 atoms): 7,799 to 8,422 s each on 16 vCPUs (AMD EPYC).", "rev-vdW-DF2 relaxation of a slab in our DFT code (100 atoms): 60 s on 16 vCPUs (AMD EPYC).", "rev-vdW-DF2 single point on a slab in our DFT code, with a search for lower electronic states, 3 runs (100 to 134 atoms): 44 to 746 s each on 16 vCPUs (AMD EPYC).", "r²SCAN+rVV10 single point on a slab in our DFT code, with a search for lower electronic states, 2 runs (100 to 134 atoms): 226 to 382 s each on 16 vCPUs (AMD EPYC).", "optB88-vdW single point on a slab in our DFT code, with a search for lower electronic states, 2 runs (100 to 134 atoms): 54 to 334 s each on 16 vCPUs (AMD EPYC, Intel Xeon).", "RPBE single point on a slab in our DFT code, with a search for lower electronic states, 2 runs (100 to 134 atoms): 59 to 98 s each on 16 vCPUs (Intel Xeon).", "searches for saddles and their ends with a learned potential, and not DFT (134 atoms): 53 s on one shared H100.", "rev-vdW-DF2 relaxation of a held top in our DFT code, with the learned potential PET-MAD choosing the steps (134 atoms): 274 s on 16 vCPUs (AMD EPYC).", "rev-vdW-DF2 force constants of an adsorbate by finite differences in our DFT code, 6 runs (134 atoms): 1,164 to 3,858 s each on 16 vCPUs (AMD EPYC, Intel Xeon)."]}